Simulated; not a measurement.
{"formula": "C10H10N2O3", "space_group": "P-1", "property": "effective masses", "method": {"name": "r²SCAN+rVV10 without spin–orbit coupling or phonons, as the bare bands' conductivity masses, averaged over each edge's carriers at 300 K", "program": "The DFT code and BoltzTraP2 26.3.1"}, "notes": ["A carrier's mass is the harmonic mean over directions.", "The distance to the next band is the least at one k-point, among the states within 0.1 eV of the edge.", "Values are capped at 50 mₑ. A heavier mass is only rough, and the interpolation's noise can make it far too light.", "Coordinates of k are in the reciprocal axes of the conventional cell.", "The remaining notes are on the crystal's structure and ground state.", "In a crystal of molecules, the gap in r²SCAN+rVV10 was typically 35 to 45% narrower than by G₀W₀ in our tests."], "caution": "Some of these results are doubtful; see the notes after them.", "values": {"electron_mass_mₑ": 2.4, "electron_masses_by_direction_mₑ": {"along b": 1.8, "at 16° from the normal to the ab plane": 1.9, "at 15° from the normal to the bc plane": 5.3}, "electron_density_of_states_mass_mₑ": 2.3, "effective_density_of_conduction_states_at_300_K_per_cm3": 8.6e+19, "conduction_bottom_at": "zone-boundary point k = (0, 0, 0.5)", "distance_to_the_next_conduction_band_eV": 0.44, "hole_mass_mₑ": 3.8, "hole_masses_by_direction_mₑ": {"at 5° from [01−1]": 1.8, "at 3° from a": 4.4, "at 13° from [011]": "over 50"}, "hole_density_of_states_mass_mₑ": 5.3, "effective_density_of_valence_states_at_300_K_per_cm3": 3.1e+20, "valence_top_at": "zone-boundary point k = (0, 0.5, 0.5)", "distance_to_the_next_valence_band_eV": 0.27}, "structure": {"cell": {"a": 7.445, "b": 7.213, "c": 8.632, "alpha": 65.92, "beta": 86.34, "gamma": 83.4}, "sites": [["C", "2i", 0.0099, 0.2261, 0.1986], ["C", "2i", 0.1044, 0.2054, 0.058], ["C", "2i", 0.107, 0.185, 0.3455], ["C", "2i", 0.1622, 0.6896, 0.1033], ["C", "2i", 0.1801, 0.7055, 0.817], ["C", "2i", 0.2483, 0.6454, 0.2712], ["C", "2i", 0.2614, 0.6679, 0.9712], ["C", "2i", 0.2889, 0.1211, 0.3534], ["C", "2i", 0.29, 0.1398, 0.0677], ["C", "2i", 0.3797, 0.0961, 0.215], ["H", "2i", 0.0396, 0.2043, 0.4537], ["H", "2i", 0.0911, 0.2481, 0.8064], ["H", "2i", 0.2109, 0.388, 0.5604], ["H", "2i", 0.2198, 0.6909, 0.5829], ["H", "2i", 0.3602, 0.0927, 0.4674], ["H", "2i", 0.3597, 0.1263, 0.9582], ["H", "2i", 0.3864, 0.312, 0.6619], ["H", "2i", 0.4042, 0.6205, 0.9892], ["H", "2i", 0.404, 0.6064, 0.7133], ["H", "2i", 0.5223, 0.0424, 0.2244], ["O", "2i", 0.1418, 0.6508, 0.3883], ["O", "2i", 0.2694, 0.2691, 0.6516], ["O", "2i", 0.4167, 0.606, 0.277], ["N", "2i", 0.0155, 0.2503, 0.911], ["N", "2i", 0.2765, 0.6788, 0.6915]], "relaxed_in": "r²SCAN+rVV10", "starting_structure": "a measured one from the Crystallography Open Database"}, "ground_state": {"method": "r²SCAN+rVV10", "program": "dft", "energy_above_hull_meV_per_atom": 137, "magnetic_order": "none"}, "notes_on_the_results": {"notes": ["Holes, whose edge lies at the zone-boundary point k = (0, 0.5, 0.5): 1.79 mₑ at 5° from [01−1], 4.41 at 3° from a and 77 at 13° from [011], with a harmonic mean of 3.75. Their density-of-states mass, with all bands and valleys, is 5.32 mₑ. At the edge's own wavevector, the next band lies 0.47 eV lower. Among the states within 0.1 eV of the edge, that vertical distance falls to about 0.27 eV.", "The remaining notes are on the crystal's structure and ground state.", "Its volume ends 7% smaller than in the measured structure from which it began. The calculation leaves out thermal and zero-point expansion."], "on_the_method": {"known_error": "We have no test on crystals of molecules or on bands as narrow as its holes', whose masses depend strongly on the functional, and whose real carriers often hop as small polarons."}}, "run_times": {"this_property": ["r²SCAN+rVV10 single point with band energies, 5 runs (50 atoms, 24 k-points): from 12 s (bands at 74 k-points) to 44 s (bands at 306 k-points) on 16 vCPUs, summing to 2.1 min.", "BoltzTraP2, band interpolation and Boltzmann transport (50 atoms, 4 bands, 418 irreducible k-points): 7 s on 4 vCPUs (Intel Xeon).", "Together these used 35 vCPU-minutes."]}}